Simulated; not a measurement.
{"formula": "Y4IrSe2", "space_group": "Cmcm", "property": "plasma frequency and Fermi velocity", "method": {"name": "r²SCAN+rVV10", "program": "The DFT code and BoltzTraP2 26.3.1", "known_error": "In our tests on 28 metals, its plasma frequencies missed the measured ones by 13% in the median and were mostly too high, most of all in the magnets Fe and FeSn, at 1.7 and 2.6 times the measured."}, "notes": ["BoltzTraP2 interpolated the bands from 795 irreducible k-points. The sums over the Fermi surface are at 300 K, without spin–orbit coupling. The plasma frequency is Drude's, unscreened. All electrons are taken to have one mean free path λ, which isn't calculated. Correlations that make electrons heavier are left out.", "These are the figures of the magnetic order that is given, and can change much with that order."], "caution": "The crystal's structure or ground state is in some doubt; see the notes after the results.", "values": {"plasma_frequency_eV": 2.21, "rms_fermi_velocity_1e5_m_per_s": 3.03, "resistivity_times_mean_free_path_1e-16_ohm_m2": 32.2, "lowest_plasma_frequency_eV": 1.58, "highest_plasma_frequency_eV": 3.1, "resistivity_times_mean_free_path_along_best_axis_1e-16_ohm_m2": 17.8, "resistivity_times_mean_free_path_along_worst_axis_1e-16_ohm_m2": 54.5, "spin_polarisation_of_current_percent": 23}, "structure": {"cell": {"a": 3.843, "b": 13.14, "c": 13.985}, "sites": [["Y", "4a", 0, 0, 0], ["Y", "4c", 0, 0.4524, 0.25], ["Y", "8f", 0, 0.2929, 0.6308], ["Ir", "4c", 0, 0.1043, 0.25], ["Se", "8f", 0, 0.3587, 0.0639]], "relaxed_in": "r²SCAN+rVV10", "starting_structure": "a calculated one from the Alexandria database"}, "ground_state": {"method": "r²SCAN+rVV10", "program": "dft", "energy_above_hull_meV_per_atom": 68, "magnetic_order": "ferromagnetic", "kind_of_order_is_decided_in_this_method": false}, "notes_on_the_results": {"notes": ["The plasma frequency is 3.10 eV along a, 1.60 along b and 1.58 along c, with a root mean square of 2.21.", "The resistivity times λ is 17.8 × 10⁻¹⁶ Ω m² along a, 54.1 along b and 54.5 along c, with a harmonic mean of 32.2.", "The mean plasma frequency is 1.74 eV for the majority spin and 1.37 eV for the minority spin, which add in squares. In these sums the two spins have 0.30 and 0.21 states per eV and atom, with root-mean-square velocities of 3.10 and 2.92 × 10⁵ m/s. With one relaxation time, the current's spin polarisation is 23%, in favour of the majority spin.", "The remaining notes are on the crystal's structure and ground state.", "The magnetic order is undecided, since the lowest states are too close to rank with confidence. DFT often gives a metal weak moments that the real one lacks, so this one's may not be real."]}, "run_times": {"this_property": ["r²SCAN+rVV10 single point with band energies, 8 runs (14 atoms, 324 k-points, spin-polarised): from 49 s (bands at 54 k-points) to 6.0 min (bands at 320 k-points) on 16 vCPUs, summing to 17 min.", "BoltzTraP2, band interpolation and Boltzmann transport, 4 runs (14 atoms, 16 bands): from 4 s (54 irreducible k-points) to 11 s (795 irreducible k-points) on 4 vCPUs (AMD EPYC), summing to 25 s.", "Together these used 4.5 vCPU-hours."]}}